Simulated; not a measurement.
{"material": "amorphous SiO₂/largely crystalline HfO₂ with an oxide layer of Ti, at 3.6×10¹⁴ cations/cm²", "family": "thinner and thicker dipole layers between amorphous silica and largely crystalline hafnia", "design": {"dopant": "Ti", "codopant": null, "share": 50, "cations": 4}, "added_cations_1e14_per_cm2": {"Ti": 3.63}, "method": "Learned potentials made this structure. NEP89 quenched the two films, and PET-MAD relaxed them, and then, with every mass set to 25 u, melted the middle of the stack at 5000 K, held it at 3200 K for 4.5 ps, cooled it to 1400 K in 9 ps and then to 100 K, and relaxed it. r²SCAN in our DFT code at 500 eV (PAW, Γ point, dipole correction) then relaxed it for up to 12 steps, towards 0.12 eV/Å. Atoms tagged 0 stayed where the potentials put them, and those tagged 2 moved as one body. The undoped stacks' and crystalline oxides' values were calculated beforehand in our DFT code, with the same PAW files. A threshold shift is the vacuum step of a blank, which is the same stack with a layer of HfO₂, less this stack's. The blank's layer has as many cations as this one. What HSE06 adds to the blank is taken from a blank with eight. No cell was tested for whether bonds still join the silica to the hafnia.", "check_against_measurements": {"summary": "At these doses this method failed its check, on La, Al and Y. With 4 cations their shifts from the blank were 0.165 V off (root mean square), where predicting no shift gives 0.166, and with 12 they were 0.37 V off, against 0.29. From the stack with no layer, which wasn't the check's zero, they were 0.05 and 0.20 V off. At both doses the three came out in the measured order, and differences between them were 0.04 and 0.31 V off, against 0.26 and 0.47 for predicting none. The measured values were interpolated or scaled from other doses. The other elements, and the gap, thickness and energy, are unchecked.", "properties": {}}, "limits": "There is no silicon channel, gate metal or fixed charge, and the layer was put at the interface by hand. The potentials have no explicit long-range electrostatics. PET-MAD's energies favour large dipoles more than r²SCAN's do, so it probably exaggerates differences between layers. The slab's free faces can set its gap. The melt's height is fixed by an assumed volume for each oxide, which the added thickness mostly repeats.", "zero_of_the_shifts": "The blank only adds HfO₂ to HfO₂, which should shift nothing, yet its vacuum step lies 0.21 ± 0.05 V from that of the stack with no layer, for an unknown cause. So the zero of these shifts is unsure by about that much, and those from the blank were mostly more negative than the measured ones. This layer's mean shift is negative from the blank and positive from the stack with no layer, so the calculation doesn't show which way it moves a threshold.", "cells": 126, "threshold_shift_V": {"mean": -0.083, "standard_error": 0.065}, "added_thickness_angstrom": {"mean": 1.296, "standard_error": 0.025}, "slab_gap_r2SCAN_plus_HSE06_opening_eV": {"mean": 4.34, "standard_error": 0.041}, "energy_per_cation_from_crystalline_oxide_eV": {"mean": 0.14, "standard_error": 0.058}, "single_cells_shifts_V": [-0.84, -1.69, -0.44, 1.51, 0.76, -0.29, 0.58, -0.99, 0.27, 0.95, 0.67, 0.13, -0.56, -0.24, 0.07, 0.69, 0.28, 0.58, -0.37, 0.08, -0.85, -0.61, 0.42, -0.42, 0.5, -0.08, -0.76, 0.05, -0.98, -0.04, -0.12, -0.46, 0.26, -0.9, -0.66, -0.17, 0.37, -2.26, -1.51, 0.18, -0.41, -1.12, -0.71, 0.09, -0.58, -0.08, -0.98, 0.38, 0.84, -0.45, -0.4, -0.15, 0.16, 0.02, -0.64, -0.12, 0.22, -0.41, -0.62, -0.8, -0.23, -0.29, 1.02, -0.31, -0.22, 0.43, 0.57, 0.09, -1.31, 0.23, 1.48, 0.36, -0.66, -0.22, 0.94, 0.48, 0.81, -0.92, 1.0, 0.9, -0.27, 0.39, -0.32, -0.35, -0.29, -0.02, 0.93, -0.62, 0.63, 0.76, -0.98, 2.98, -1.53, 0.44, 0.02, 0.05, -1.1, -0.51, 0.3, 0.14, 0.0, 0.82, -0.65, -0.07, 0.22, -0.7, 0.15, -1.0, -0.01, -0.65, -0.69, -0.28, -0.08, 0.15, -0.75, 0.7, 0.17, 0.02, 0.1, -0.74, -1.49, -0.03, -0.33, 0.5, 1.06, 0.97], "report": "Means over 126 cells, each ± its standard error. Learned potentials melted, quenched and relaxed them, and r²SCAN relaxed their middles further.\nLeft out: 2 because the gap was under 0.2 eV.\nThreshold shift from the blank: −0.08 ± 0.06 V. Single cells scatter by 0.73 V, with quartiles of −0.60, −0.07 and +0.37 V.\nThat is a dipole of −0.06 ± 0.05 D for each added cation, counted positive where the hafnia's side is positive.\nFrom the stack with no layer, the shift would be +0.12 ± 0.07 V. At this dose that zero came nearer the measurements, on the three elements that were compared. The two zeros give opposite signs here.\nFormal ionic charges on the same atoms, with no electronic screening, would give −0.71 ± 0.30 V from the blank.\nIn 4 of the cells, HSE06 at fixed atoms moves the shift by −0.04 ± 0.04 V. That isn't included.\nMeasured with Ti alone, in other stacks: about +0.25 V for 1 nm of its oxide (Maeng et al., Applied Physics Letters 96, 082905, 2010).\nTi: effective coordination number 4.2, with Ti–O bonds of 1.86 Å. Of its oxygens, 40% also bind Si and 62% Hf. Its depths have a standard deviation of 1.6 Å.\nAgainst the stack with no layer, Si–O–Si bridges change by −1.6 ± 0.2 a cell, and oxygens on just one Si by +3.4 ± 0.4. Against the blank, whose HfO₂ itself opens about two bridges, they change by −0.1 ± 0.2 and +0.3 ± 0.3.\nThickness added to the stack with no layer: +1.30 ± 0.02 Å. The melt was held 1.18 Å taller, by an assumed 32.5 Å³ for each added cation with its oxygen, so this thickness mostly repeats an input.\nGap of the whole slab: 4.34 ± 0.04 eV, against 5.13 in the blank. It is r²SCAN's mean of 3.14 eV, plus the 1.20 eV that HSE06 adds in 4 of the cells.\nIn r²SCAN the highest filled state lies 95% on O, with 48% in the two unmelted outer layers. In r²SCAN the lowest empty state lies 74% on Ti, 21% on O, with 2% in the two unmelted outer layers. A state's shares are as our DFT code divides it among the atoms, and another division would give other shares.\nEnergy to take in a cation from TiO₂ (space group 136, relaxed in r²SCAN in VASP): +0.14 ± 0.06 eV. It includes what the fast quench leaves in the glass.\nThe blank's layer has as many cations as this one. What HSE06 adds to the blank is taken from a blank with eight. No cell was tested for whether bonds still join the silica to the hafnia.\nr²SCAN's root mean square force on the melted atoms was 0.16 eV/Å before it relaxed them. The largest force left in a cell has a median of 0.10 eV/Å, and is at most 1.23.", "run_times": ["melt and quench of 2 cells with the learned potential PET-MAD, 64 runs (156 atoms): 2,020 to 5,730 s each on 4 vCPUs (AMD EPYC, Intel Xeon).", "r²SCAN relaxation in our DFT code, 128 runs (156 atoms): 102 to 724 s each on 16 vCPUs (AMD EPYC, Intel Xeon).", "HSE06 single point in our DFT code, 4 runs (156 atoms): 364 to 575 s each on 16 vCPUs (AMD EPYC)."]}